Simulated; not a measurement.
{"formula": "Al2MoO6", "space_group": "P4_2/mnm", "property": "orbital make-up of the electronic states", "method": {"name": "r²SCAN, with Löwdin's projections of the states", "program": "our DFT code", "known_error": "In our tests on 61 crystals, our DFT code and VASP agreed within 0.05 eV on a centre and 1 point on a share nine times in ten, but another choice of orbitals often changes a share by 10 to 60% of itself, and typically moves a centre by 0.1 eV, or by 0.3 for an early metal's d and 0.7 for a metal's p."}, "notes": ["Our DFT code projects the states on free atoms' orbitals, made orthogonal by Löwdin's method, and our own script averages over energy, so counts and shares are approximate.", "A shell's centre is the mean energy of the middle 80% of its filled states, over all its element's atoms, and its marks are the means around their 10% and 90% points. Its count includes its share of the bonds, so a formally empty shell has one too.", "What a shell has below the lowest energy that is counted, as in the 2s bands of N, O and F, is left out, so its count can be short.", "Energies are from the valence-band top, and states are counted down to −12 eV. A shell may have gaps between its marks, so its centre is a mean and needn't be a level. Weight in a distant band can pull a mark far out, and the centre too.", "The shares of the highest filled and the lowest empty state are means over any states that are degenerate with them. Those within 0.3 eV can differ, since a flatter band nearby can outweigh that state.", "The rest of the states lies in shells that aren't named, such as most elements' outer s, or in no orbital, as between the atoms. Most metals' empty p shells aren't projected on, so their neighbours' counts and shares take in part of that weight.", "The remaining notes are on the crystal's structure and ground state.", "The gap in r²SCAN is typically 20 to 30% too narrow, by our tests."], "values": {"filled_shells": {"Al 3p": {"electrons_per_atom": 0.6, "centre_eV": -4.67, "lower_mark_eV": -6.6, "upper_mark_eV": -2.4}, "Mo 4d": {"electrons_per_atom": 3.3, "centre_eV": -5.08, "lower_mark_eV": -7.0, "upper_mark_eV": -2.6}, "O 2p": {"electrons_per_atom": 5.0, "centre_eV": -3.23, "lower_mark_eV": -6.2, "upper_mark_eV": -1.1}}, "shares_within_0.3_eV_of_the_valence_band_top_percent": {"O 2p": 98, "the rest": 1}, "shares_within_0.3_eV_of_the_conduction_band_bottom_percent": {"Mo 4d": 72, "O 2p": 17, "Al 3p": 1, "the rest": 10}, "shares_of_the_highest_filled_state_percent": {"O 2p": 99, "the rest": 1}, "shares_of_the_lowest_empty_state_percent": {"Mo 4d": 75, "O 2p": 13, "the rest": 12}}, "structure": {"cell": {"a": 4.487, "c": 8.572}, "sites": [["Al", "4e", 0, 0, 0.336], ["Mo", "2a", 0, 0, 0], ["O", "4f", 0.305, 0.305, 0], ["O", "8j", 0.3019, 0.3019, 0.3338]], "relaxed_in": "r²SCAN", "starting_structure": "a calculated one from the Alexandria database"}, "ground_state": {"method": "r²SCAN", "program": "our DFT code", "energy_above_hull_meV_per_atom": 60, "magnetic_order": "none"}, "run_times": {"this_property": ["Our DFT code, r²SCAN single point with density of states (18 atoms, 108 k-points, 1,183-point k-mesh for the density of states): 10 s on 16 vCPUs (AMD EPYC)."]}}